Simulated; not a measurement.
{"formula": "MnRh", "space_group": "Pm-3m", "property": "magnetocrystalline anisotropy and orbital moments", "method": {"name": "r²SCAN with spin–orbit coupling, in the projected form, by second variation, summed by tetrahedra", "program": "dft", "known_error": "On 20 ferromagnetic metals in our tests, given their measured structures and orders, it had the measured easy direction for 16 and the anisotropy constant within a factor of two for 10, but another order can reverse its sign. r²SCAN has no unique form for spins that can tilt. On 60 random magnets with small cells, in the DFT code but with smearing, older PAW data and coarser k-meshes, the spin–orbit part in its multicollinear form, which we trust less, differed from the projected form's by a median of 21%, and had the other sign for 6. In the projected form, second variation came within 10% of self-consistent runs for 56 of the 58 of those that had both."}, "notes": ["These values belong to the calculated collinear order, which may well not be the real one, and another order would have others.", "In the calculated order, spins are opposed in half of the Mn–Mn pairs at 3.03 Å and in half at 4.29 Å. The real crystal's pattern can be another.", "The anisotropy is for 0 K, and includes the dipolar energy. We haven't tested the orbital moments against measurements.", "The remaining notes are on the crystal's structure and ground state.", "r²SCAN can give a metal moments that are too large, or that the real one lacks, and can choose the wrong order.", "r²SCAN's large moments on Mn made several metals' volumes over 5% too large in our tests."], "caution": "The crystal's structure or ground state is in some doubt; see the notes after the results.", "structure": {"cell": {"a": 3.034}, "sites": [["Mn", "1a", 0, 0, 0], ["Rh", "1b", 0.5, 0.5, 0.5]], "relaxed_in": "r²SCAN", "starting_structure": "a measured one from the Crystallography Open Database"}, "values": {"anisotropy_constant_MJ_per_m3": 0.61, "anisotropy_energy_meV_per_magnetic_atom": 0.11, "easy_axis": "[1 −1 −1]", "direction_is_clear_of_the_k_point_error": true, "orbital_moments_μB": {"spins along [1 −1 −1]": {"Mn": 0.018, "Rh": -0.006}, "spins along [110]": {"Mn": 0.021, "Rh": 0.016}}}, "ground_state": {"method": "r²SCAN", "program": "dft", "energy_above_hull_meV_per_atom": 0, "magnetic_order": "antiferromagnetic", "kind_of_order_is_decided_in_this_method": false}, "notes_on_the_results": {"notes": ["Spin–orbit coupling is added to the collinear state by second variation. In r²SCAN the spin moments within atomic spheres are Mn ±3.90; Rh ±0.30 and 0.00 μB.", "The easy axis is [1 −1 −1]. Spins at right angles to it, along [110], cost 0.106 meV per magnetic atom more, so K = 0.61 MJ/m³, to within about 0.02 from the k-points and how they are summed. The order has less symmetry than the crystal, and this is for the domain whose spins are reversed by the shortest step along [011] and kept by that along [101].", "In meV per magnetic atom, the energy along [110] less that along [1 −1 −1] is made of +0.211 from spin–orbit coupling in second variation with smearing, −0.002 from removing the smearing and −0.103 from the dipolar fields between the atoms (without a sample's shape). Half the change in each element's spin–orbit energy is Mn +0.050, Rh +0.148. That splits what two elements cause together equally between them, and would add up to the first part if second order were exact.", "Orbital moments are means over a site's atoms, projected on orthogonalised (Löwdin) atomic orbitals, in second variation, and positive where parallel to the atom's spin.", "The dipolar part is summed over the spin density of the run without spin–orbit coupling. It leaves out each atom's field on itself, taking an atom to be all the points that lie nearest to it.", "In its projected form, r²SCAN sees the spin density only along the direction that is being tested, so a tilt of the spins away from that direction has no exchange field.", "The finest k-mesh has 3,136 points. The directions' energies are summed on it by tetrahedra, which have no smearing but converge more slowly with the k-mesh. The density, the spin and orbital moments and the elements' shares have a Gaussian smearing of 0.1 eV. The PAW data and the cutoff, of 528 eV, are the defaults of the DFT code.", "The remaining notes are on the crystal's structure and ground state.", "The crystal's relaxation began in space group P4/mmm with 2 atoms in the primitive cell, and ended within 0.03 Å of the higher symmetry of space group Pm-3m.", "The magnetic order is undecided, since the lowest states are too close to rank with confidence."]}, "run_times": {"this_property": ["r²SCAN single point (8 atoms, 392 k-points, spin-polarised): 57 s on 4 vCPUs (Intel Xeon).", "NumPy and SciPy, dipolar sum over the spin density: 9 s on 4 vCPUs (Intel Xeon).", "r²SCAN single point with force-theorem magnetic anisotropy, continued from the converged state, 2 runs (8 atoms, 392 k-points, spin-polarised): 2.1 min and 7.2 min (3,136-point k-mesh for the non-self-consistent bands) on 4 vCPUs (Intel Xeon).", "Together these used 41 vCPU-minutes."]}}